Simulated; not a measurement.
{"property": "capture of carriers at a defect's level", "host": "zinc-blende InP", "formula": "InP", "space_group": "F-43m", "defect": "a vacancy of P", "symbol": "v_P", "level": "(+2/+1)", "series": ["Capture at the levels of v_P in zinc-blende InP", "Capture at the (+2/+1) level of v_P in zinc-blende InP, alone and with a neighbouring defect", "Capture at the (+2/+1) level of defects on a site of P in zinc-blende InP", "Capture at the (+2/+1) level of a vacancy on an anion's site, in several hosts"], "method": "Every value is calculated by DFT, and not measured, in our plane-wave PAW DFT code. Each is under its method's name: the screened hybrid HSE06; DD-r²SCAN, which is r²SCAN with a share of 1/ε∞ = 0.103 of unscreened exact exchange; the middle-range hybrid HISS; or plain r²SCAN, whose gap is too narrow. The cell has 216 sites, on r²SCAN's lattice, with one mean-value k-point and smooth cutoffs centred on 300 eV (HSE06 and HISS) and 360 eV (DD-r²SCAN and r²SCAN). Each charge's start came from a search of many sites, shapes and spins in r²SCAN and HSE06, on an earlier build. HSE06 relaxed those starts. To find two states that a downhill path joins, one charge's structure is then given the other charge and relaxed. Each method relaxed both states at those spins, and followed each along the line through the minima, with closed shells kept unpolarised. Lower electronic states were searched for at both minima's structures, and not at the other points. The points take a looser SCF tolerance than the default, which moved a test's energy by under 0.2 meV. Where the carrier leaves its orbital on the defect, the difference of the two curves is extended as a straight line. Levels have Kumagai and Oba's correction (Phys. Rev. B 89, 195205), and count from that method's own band edges. The ions beyond the cell are added, as a second vibration that a point charge displaces, to the relaxation energies, Huang–Rhys factors, light, barriers and cross-sections. Cross-sections follow Alkauskas, Yan and Van de Walle (Phys. Rev. B 90, 075202), on each method's anharmonic curves. All take HSE06's electron–phonon coupling with the bands within 26 meV of the edge, uncorrected for the cell's charge, and a point charge's Sommerfeld factor at HSE06's harmonic mean mass. That analysis is by our own code. There is no spin–orbit coupling, dispersion term, vibrational entropy or narrowing of the gap by vibrations.", "lab_check": {"result": "This kind missed most of the marks that were set before it was compared with measurements. Only its levels passed. The figures are HSE06's, mostly for Si, Ge and GaN, and no gate oxide or silicon nitride was checked.", "levels": "Passed in HSE06 and DD-r²SCAN, and missed in the other two. 55 of 57 were found, and missed by 0.13 eV on average (10% of the gap), and by up to 0.67. DD-r²SCAN's missed by 0.13, HISS's by 0.18 and r²SCAN's by 0.28. Differences within a host missed by 0.14 eV, which is 90% of their mean size, though those over 0.2 eV had the right sign in 93% of pairs. The only three in oxides (Ga₂O₃ and ZnO) were all about 0.4 eV too shallow (34 to 71% of their depth). HSE06's gaps of GaN and AlN are 8% too narrow, and the other hybrids' 5 to 16% too wide. Oxides' gaps may be further off.", "relaxation_energies": "Missed. 20 were too large by 0.17 eV on average (53% of the measured mean), as an offset and not a factor, and the other hybrids' were larger still. In GaN about 0.07 eV of that comes from how the measured ones are defined. Changes within a host were good to 28%, and those over 0.1 eV had the right sign in 96% of pairs. Ten phonon energies were 37% too low, largely as they leave out the ions beyond the cell.", "light": "Missed. All 16 energies were too low, by 0.45 eV on average (17%; DD-r²SCAN's missed by 12% and HISS's by 11%) and by up to 1.3 in ZnO, though changes over 0.2 eV within a host all had the right sign. Ten widths in GaN were within 11% on average, but their order was unreliable.", "cross_sections": "Missed badly. 30 of 44 got a value. The 16 that release under three times their relaxation energy were off by a median factor of 10, and by up to 10⁵. The other 14 were off by a median factor of about 6,000, and by up to 10¹⁰ or more, nearly all too low, as were all 7 at attractive centres.", "barriers": "Missed. The cross-sections' own had a value for only 11, which missed by 0.02 eV on average, or as much as their size. Of the 16 classical barriers on the curves, 8 were under 0.1 eV, and the rest were 0.12 to 2.3 eV. So a high barrier or a small cross-section here doesn't show that the real capture is slow."}, "known_error": "A random sample, of 69 levels of 25 defects, was repeated in HSE06 in a cell about twice as large, at one k-point. In gaps over 2 eV the levels moved by 0.3% of the gap on average, the relaxation energies by 1.5% of their mean and the barriers by 5% of theirs. In narrower gaps those were 1.3%, 7% and 27%, the last mostly in a few cases. Cross-sections typically moved under twofold, but at worst by over 10⁵ (in Ge). By the later, fuller set of those repeats, about one in nine distances between the minima, and one in seven Huang–Rhys factors, moved by 10% or more. Searching 26 crossings in all coordinates changed their barriers by about 20% of their mean, and lowered 5 by over 0.1 eV. In a small cell, VASP's HSE06 repeated 172 sums of the two relaxation energies to 0.3% of their mean in the wider gaps, and to 0.5% in the narrower. In one more it ended in another electronic state, and was 55% higher. A barrier that rests on an extended curve is rough. Searching 61 defects again, with three times the random moves, found a lower state at 7 of their 183 stable charges (4%).", "definitions": "Q is the mass-weighted distance along the straight line from the higher charge's minimum (x = 0) to the lower's (x = 1). A charge's relaxation energy is its energy at the other's structure above its own minimum. Its phonon energy is from the cell's curvature along Q about that minimum, and its Huang–Rhys factor counts the phonons in its relaxation. A barrier on the curves is the least classical energy at which the two states meet, with the carrier at its band's edge. Tunnelling or a crossing off the line can make a real activation energy far lower, and a repulsive centre's field adds to it. Marcus's is (released − λ)²/4λ, for the mean relaxation energy λ, where the two are within twofold. A capture is inverted if it releases more than the final charge's relaxation energy. Light's energies are vertical ones, between the level and that band's edge. They're given where they lie in the gap and both charges keep the carrier on the defect, and don't show that it glows. A width is at half height, for a Gaussian. It takes one vibration along the line for all those in the cell, and so is narrower than they would give wherever soft and stiff ones both take part. A cross-section is for direct capture by many phonons alone, into one final structure, and is the coefficient over √(3kT/m), with the density-of-states mass. It leaves out capture through excited or hydrogen-like states, other vibrations, Auger capture and light, so a real one can be far larger. The carrier is taken to be in its band, though many oxides trap holes by themselves. A host's atom between the sites, with an empty site beside it, has sometimes just swung aside by about 1 Å, with its bonds whole. A small v is a vacancy.", "notes_with_values_in_HSE06_unless_they_name_another_method": ["Some of these results are doubtful; see the notes after them."], "band_gap_eV": {"HSE06": 1.35, "DD-r²SCAN": 1.48, "HISS": 1.73, "r²SCAN": 1.03}, "level_above_valence_band_eV": {"HSE06": 0.1, "DD-r²SCAN": 0.1, "HISS": 0.38, "r²SCAN": -0.2}, "distance_between_the_minima_u½Å": {"HSE06": 10.92, "DD-r²SCAN": 10.92, "HISS": 10.85, "r²SCAN": 10.52}, "longest_move_of_an_atom_Å": {"HSE06": 0.67, "DD-r²SCAN": 0.67, "HISS": 0.67, "r²SCAN": 0.64}, "part_of_each_relaxation_energy_from_ions_beyond_the_cell_eV": 0.03, "states": [{"charge": 2, "net_spin_μB": 1, "structure_in_HSE06": "A 4-fold site of P is empty.", "relaxation_is_a_rough_one_from_an_extended_curve_in": "HSE06, DD-r²SCAN, HISS and r²SCAN", "relaxation_energy_eV": {"HSE06": 0.66, "DD-r²SCAN": 0.62, "HISS": 0.77, "r²SCAN": 0.51}, "phonon_energy_meV": {"HSE06": 6, "DD-r²SCAN": 6, "HISS": 7, "r²SCAN": 6}, "Huang_Rhys_factor": {"HSE06": 100.0, "DD-r²SCAN": 100.0, "HISS": 110.0, "r²SCAN": 82.0}}, {"charge": 1, "net_spin_μB": 0, "structure_in_HSE06": "A 4-fold site of P is empty. Of the host's other atoms, these have drawn together: In–In from 4.18 to 3.36 Å.", "relaxation_energy_eV": {"HSE06": 0.65, "DD-r²SCAN": 0.65, "HISS": 0.64, "r²SCAN": 0.61}, "phonon_energy_meV": {"HSE06": 9, "DD-r²SCAN": 10, "HISS": 9, "r²SCAN": 9}, "Huang_Rhys_factor": {"HSE06": 67.0, "DD-r²SCAN": 66.0, "HISS": 68.0, "r²SCAN": 63.0}}], "electron_capture": {"reaction": "v_P(+2) + e⁻ → v_P(+1)", "centre": "attractive", "energy_released_eV": {"HSE06": 1.25, "DD-r²SCAN": 1.38, "HISS": 1.35, "r²SCAN": 1.23}, "barrier_on_the_curves_eV": {"HSE06": 0.44, "DD-r²SCAN": "not found, as the level stops moving", "HISS": "not found, as the level stops moving", "r²SCAN": 0.45}, "Marcus's_barrier_eV": {"HSE06": 0.13, "DD-r²SCAN": 0.22, "HISS": 0.15, "r²SCAN": 0.2}, "emitted_light_eV": {"HSE06": 0.59, "DD-r²SCAN": 0.73, "HISS": 0.71, "r²SCAN": 0.62}, "its_width_at_0_K_eV": {"HSE06": 0.14, "DD-r²SCAN": 0.14, "HISS": 0.14, "r²SCAN": 0.14}, "doubts_on_the_cross_section": "An attractive centre often captures much faster through its hydrogen-like states.", "direct_multiphonon_cross_section_at_300_K_cm²": {"HSE06": 2.6e-18, "r²SCAN": 1.9e-18}, "in_HSE06": {"coupling_eV_per_u½Å": 0.026, "coupling_taken_at": "v_P(+2)", "Sommerfeld_factor_at_300_K": 7.3, "coefficient_at_300_K_cm³_per_s": 1.1e-10, "cross_section_cm²": {"150 K": 2e-20, "450 K": 3.7e-17}, "its_activation_energy_near_300_K_eV": 0.18}}, "hole_capture": {"reaction": "v_P(+1) + h⁺ → v_P(+2)", "centre": "repulsive", "energy_released_eV": {"HSE06": 0.1, "DD-r²SCAN": 0.1, "HISS": 0.38, "r²SCAN": -0.2}, "barrier_on_the_curves_eV": {"HSE06": 0.14, "DD-r²SCAN": 0.14, "HISS": 0.06, "r²SCAN": 0.28}, "Marcus's_barrier_eV": {"HSE06": 0.12, "DD-r²SCAN": 0.12, "HISS": 0.04, "r²SCAN": 0.26}, "absorbed_light_that_frees_the_carrier_eV": {"HSE06": 0.76, "DD-r²SCAN": 0.75, "HISS": 1.02, "r²SCAN": 0.41}, "direct_multiphonon_cross_section_at_300_K_cm²": {"HSE06": 1e-18, "DD-r²SCAN": 1.1e-18, "HISS": 3e-17, "r²SCAN": 1.8e-21}, "its_range_among_the_hybrids_in_decades": 1.5, "in_HSE06": {"coupling_eV_per_u½Å": 0.0023, "coupling_taken_at": "v_P(+2)", "Sommerfeld_factor_at_300_K": 0.081, "coefficient_at_300_K_cm³_per_s": 1.5e-11, "cross_section_cm²": {"150 K": 4.7e-21, "450 K": 6.1e-18}, "its_activation_energy_near_300_K_eV": 0.14}}, "agreement_between_methods": {"the_level_lies": {"in the gap's lower half": "HSE06, DD-r²SCAN and HISS", "outside the gap": "r²SCAN"}, "the_lower_barrier_on_the_curves_is": {"the hole's": "HSE06 and r²SCAN"}, "the_electron's_capture_is": {"inverted": "HSE06, DD-r²SCAN, HISS and r²SCAN"}, "the_hole's_capture_is": {"not inverted": "HSE06, DD-r²SCAN, HISS and r²SCAN"}, "range_of_λ_among_the_hybrids_as_percent_of_its_mean": 10}, "atoms_in_HSE06": {"orbital_that_takes_the_carrier": "By Löwdin's projections at x = 0.5 and one k-point, which can make like atoms differ, it has 21% on In1 (mostly p), 21% on In3 (mostly p), 9% on In2 (mostly p) and 7% on In4 (mostly p), and 7% on the half of the atoms that is furthest from the defect.", "bonds_and_near_distances_that_change_most_Å_from_+2_to_+1": ["In3–In1 4.604 → 3.365", "In4–In3 4.687 → 4.258", "In4–In1 4.676 → 4.259", "In3–In2 4.610 → 4.209", "In3–P3 2.513 → 2.654", "P2–In1 2.514 → 2.654", "P4–In3 2.512 → 2.593", "In3–P5 2.510 → 2.590", "P1–In1 2.514 → 2.593"], "shortest_distances_between_a_vacancy's_neighbours_Å": ["In–In 4.60 → 3.36 (4.18 in the perfect crystal)", "In–In 4.60 → 4.21 (4.18 in the perfect crystal)", "In–In 4.61 → 4.21 (4.18 in the perfect crystal)", "In–In 4.68 → 4.26 (4.18 in the perfect crystal)", "In–In 4.69 → 4.26 (4.18 in the perfect crystal)", "In–In 4.68 → 4.79 (4.18 in the perfect crystal)"], "columns": "atom | place at x = 0, in Å from the defect's middle | move to x = 1, in Å | moments at x = 0 and 1, in μB | Bader charges likewise", "nearest_atoms": ["In1 | -1.63 1.63 1.62 | 0.23 -0.44 -0.43 | 0.16 0.00 | 0.81 0.66", "In2 | 1.62 1.63 -1.63 | 0.02 0.05 -0.05 | 0.16 0.00 | 0.81 0.88", "In3 | -1.64 -1.63 -1.64 | 0.24 0.44 0.44 | 0.16 0.00 | 0.81 0.66", "In4 | 1.68 -1.68 1.68 | 0.00 -0.03 0.03 | 0.12 0.00 | 0.85 0.90", "P1 | -2.96 -0.03 2.96 | 0.03 0.02 -0.06 | 0.02 0.00 | -0.96 -0.97", "P2 | 0.03 2.96 2.96 | -0.08 -0.15 -0.15 | 0.02 0.00 | -0.96 -0.96", "P3 | 0.03 -2.96 -2.96 | -0.08 0.15 0.15 | 0.02 0.00 | -0.96 -0.96", "P4 | -2.96 -2.96 0.03 | 0.04 0.06 -0.02 | 0.02 0.00 | -0.96 -0.97", "P5 | -2.97 0.03 -2.97 | 0.04 -0.02 0.07 | 0.02 0.00 | -0.97 -0.98"]}, "curves_in_HSE06": {"columns": "x | Q in u½Å | the cell's energy in eV above its own minimum, of v_P(+2) | of v_P(+1). Brackets mark a point that the curve leaves out, as one charge's electrons are changing their state there or before it, and a dash one that wasn't obtained.", "points": ["-1.73 | -18.84 | 2.601 | –", "-1.34 | -14.63 | 1.443 | (2.613)", "-0.90 | -9.78 | 0.561 | 1.719", "-0.45 | -4.89 | 0.120 | 1.093", "0.00 | 0.00 | 0.000 | 0.625", "0.17 | 1.82 | 0.016 | 0.473", "0.33 | 3.64 | 0.065 | 0.333", "0.50 | 5.46 | 0.149 | 0.207", "0.67 | 7.28 | 0.271 | 0.103", "0.83 | 9.10 | (0.417) | 0.029", "1.00 | 10.92 | (0.424) | 0.000", "1.37 | 14.98 | (0.669) | 0.248", "1.55 | 16.91 | (1.088) | 0.668", "1.73 | 18.84 | (1.912) | 1.494", "1.87 | 20.41 | (3.132) | 2.715"]}, "host_crystal": {"primitive_cell_Å": ["2.9534 -2.9534 0.0000", "-2.9534 0.0000 -2.9533", "2.9534 2.9534 0.0000"], "supercell_matrix": [[-3, -6, -3], [-3, 0, 3], [-3, 0, -3]], "nearest_image_Å": 17.7, "means_over_directions_in_r²SCAN": {"optical_permittivity": 9.74, "static_permittivity": 12.7, "mean_longitudinal_optical_phonon_meV": 42}, "masses_of_one_band_and_valley_in_HSE06": {"electron": {"density_of_states": 0.081, "harmonic_mean": 0.081}, "hole": {"density_of_states": 0.68, "harmonic_mean": 0.17}}}, "notes_on_the_results": {"notes_with_values_in_HSE06_unless_they_name_another_method": ["v_P(+2) is never the lowest charge (a negative U), by at least 0.18 eV: +3 and +1 are equal at 0.28 eV from the valence band's edge.", "When the lowest v_P(+1) was given a hole, a carrier stayed spread over the cell as it relaxed.", "In HSE06, DD-r²SCAN, HISS and r²SCAN an atom moves by over 0.6 Å, so one straight vibration describes the change only roughly.", "In DD-r²SCAN and HISS the level stops moving along the line before it reaches the conduction band. An excited state, which an extended curve may follow, or other motions could still take it there, so this doesn't show that electrons are captured slowly.", "In r²SCAN the level lies outside the gap, so one of the two charges would give up its carrier to a band.", "In this host bonds that should be equal can come out slightly unequal. "]}, "run_times": ["HSE06 relaxation and search for lower electronic states in our DFT code, 4 runs (215 atoms): 31 to 41 s each on one H200.", "HSE06 in our DFT code: both charges' relaxations, the points of both curves, and the searches for lower electronic states (215 atoms): 327 s on one H200.", "HSE06 relaxation of the perfect supercell, and band edges in the primitive cell, in our DFT code (216 atoms): 16 s on one H200.", "HSE06 electron–phonon couplings with the band edges in our DFT code (215 atoms): 141 s on one H200.", "DD-r²SCAN in our DFT code: both charges' relaxations, the points of both curves, and the searches for lower electronic states (215 atoms): 391 s on one H200.", "DD-r²SCAN relaxation of the perfect supercell, and band edges in the primitive cell, in our DFT code (216 atoms): 21 s on one H200.", "HISS in our DFT code: both charges' relaxations, the points of both curves, and the searches for lower electronic states (215 atoms): 368 s on one H200.", "HISS relaxation of the perfect supercell, and band edges in the primitive cell, in our DFT code (216 atoms): 27 s on one H200.", "r²SCAN in our DFT code: both charges' relaxations, the points of both curves, and the searches for lower electronic states (215 atoms): 2,147 s on 32 vCPUs (AMD EPYC).", "r²SCAN relaxation of the perfect supercell, and band edges in the primitive cell, in our DFT code (216 atoms): 27 s on 32 vCPUs (AMD EPYC)."]}